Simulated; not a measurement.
{"formula": "TbMnSi", "space_group": "P4/nmm", "property": "magnetic moments under pressure", "method": {"name": "r²SCAN, from cells of slightly less and more volume with the shape and atoms relaxed, at 0 K", "program": "our DFT code", "known_error": "In our tests of r²SCAN on three strongly magnetic metals, the net moment's fall with pressure was within 12% of the measured one in two of them, but three times too small in YFe₂, and in 29 crystals whose d ln m/d ln V was 1 or more, another meta-GGA found no magnetic order in half, and typically differed by a factor of two in the rest; none of those tests used our PAW files with 4f in the core."}, "notes": ["r²SCAN can give V, Cr or Mn moments that are too large, or that the real metal lacks, and may then make it far too soft. In one test, on ten metals in which a third or more of the atoms were of those elements and had at least 1 μB, three bulk moduli were 24 to 43% below the measured ones, and the rest within 18%.", "The remaining notes are on the crystal's structure and ground state.", "Tb is calculated as trivalent, with its 4f electrons held in the core, so their moment and levels are left out. Its PAW file is pslibrary's, regenerated with an added f projector that was set by agreement with VASP.", "r²SCAN can give a metal moments that are too large, or that the real one lacks, and can choose the wrong order.", "r²SCAN's large moments on Mn made several metals' volumes over 5% too large in our tests."], "values": {"log_moment_slope_with_log_volume": 0.62, "hydrostatic_bulk_modulus_GPa": 85.5}, "structure": {"origin_choice": 2, "cell": {"a": 4.027, "c": 7.17}, "sites": [["Tb", "2c", 0.25, 0.25, 0.3464], ["Mn", "2a", 0.75, 0.25, 0], ["Si", "2c", 0.25, 0.25, 0.7804]], "relaxed_in": "r²SCAN", "starting_structure": "a measured one from the Crystallography Open Database"}, "ground_state": {"method": "r²SCAN", "program": "our DFT code", "energy_above_hull_meV_per_atom": 0, "magnetic_order_without_4f_moments": "antiferromagnetic"}, "notes_on_the_results": {"notes": ["With 2% less and more volume (steps of 0.02 in ln V), and the shape and atoms relaxed, in the same magnetic order, the pressure changes by +1.78 and −1.65 GPa, which is a bulk modulus of 85.5 GPa. Each 1% of volume changes a by 0.35% and c by 0.30%.", "The integral of the spin density's size, which is 1.48 μB per atom, changes by −1.29% when squeezed and by +1.20% when stretched, so d ln m/d ln V is 0.62."]}, "run_times": {"this_property": ["Our DFT code, r²SCAN relaxation in a fixed cell, 5 runs (6 atoms, 720 k-points, spin-polarised): from 18 s (1 step) to 25 s (3 steps) on 16 vCPUs (AMD EPYC), summing to 1.7 min."]}}